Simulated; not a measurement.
{"formula": "LiGa(NH2)4", "space_group": "P2_1", "property": "spin–orbit splittings at the band edges", "method": {"name": "r²SCAN with spin–orbit coupling", "program": "dft", "known_error": "In our tests on 11 semiconductors with no atom heavier than tellurium, r²SCAN's split-off energies were typically 5% under the measured ones (in Carrier and Wei, arXiv:cond-mat/0403409), while its gaps are usually too narrow, and its spin splittings have had only one test against measurement (Sakano et al., arXiv:1205.3005)."}, "notes": ["The bands, and so the gap, were made self-consistent with spin–orbit coupling, with no atom moved.", "The remaining notes are on the crystal's structure and ground state.", "The gap in r²SCAN+rVV10 is typically 20 to 30% too narrow, by our tests."], "caution": "The crystal's structure or ground state is in some doubt; see the notes after the results.", "values": {"r²SCAN_gap_without_the_coupling_eV": 3.59, "r²SCAN_gap_with_the_coupling_eV": 3.59, "valence_top_at": "Γ", "conduction_bottom_at": "Γ", "valence_spin_splitting_meV": 0, "valence_spin_splitting_coefficient_α_eV_Å": "under 0.05", "conduction_spin_splitting_meV": 0, "conduction_spin_splitting_coefficient_α_eV_Å": "under 0.05"}, "structure": {"cell": {"a": 5.834, "b": 7.285, "c": 5.741, "beta": 103.85}, "sites": [["Li", "2a", 0.1173, 0, 0.3934], ["Ga", "2a", 0.3777, 0.2773, 0.65], ["N", "2a", 0.2382, 0.4879, 0.7594], ["N", "2a", 0.2409, 0.0613, 0.7626], ["N", "2a", 0.2459, 0.2539, 0.3113], ["N", "2a", 0.2841, 0.7793, 0.2825], ["H", "2a", 0.158, 0.0986, 0.8925], ["H", "2a", 0.113, 0.3463, 0.2558], ["H", "2a", 0.2484, 0.4864, 0.9386], ["H", "2a", 0.2206, 0.6612, 0.3386], ["H", "2a", 0.2147, 0.7814, 0.1019], ["H", "2a", 0.3191, 0.6066, 0.7314], ["H", "2a", 0.3726, -0.0228, 0.8502], ["H", "2a", 0.359, 0.2694, 0.2037]], "relaxed_in": "r²SCAN+rVV10", "starting_structure": "a calculated one from the Materials Project"}, "ground_state": {"method": "r²SCAN+rVV10", "program": "dft", "energy_above_hull_meV_per_atom": 6, "magnetic_order": "none"}, "notes_on_the_results": {"notes": ["Without the coupling, neither edge is a threefold level that lies clear of the other bands, so no split-off energy is given.", "Spins at the valence edge: the band's two branches lie within 1 meV of each other. Near Γ they have no splitting that is linear in k, or one with a coefficient under 0.05 eV Å. The fit gives about 0.009, which is too small to be resolved here.", "Spins at the conduction edge: the band's two branches lie within 1 meV of each other. Near Γ they have no splitting that is linear in k, or one with a coefficient under 0.05 eV Å.", "The remaining notes are on the crystal's structure and ground state.", "The crystal lies 6 meV per atom above another structure of this formula, one from the Materials Project in space group P2_1/c."]}, "run_times": {"this_property": ["r²SCAN single point (28 atoms, 40 k-points): 11 s on 4 vCPUs (AMD EPYC).", "r²SCAN single point (28 atoms, 160 k-points): 8 s on 16 vCPUs (AMD EPYC).", "r²SCAN single point with band energies (28 atoms, 40 k-points, bands at 108 k-points): 12 s on 16 vCPUs (AMD EPYC).", "r²SCAN single point with band energies (28 atoms, 40 k-points, bands at 5 k-points): 11 s on 4 vCPUs (AMD EPYC).", "r²SCAN+SOC single point with band energies (28 atoms, 40 k-points, with a search for the band edges over many further k-points): 38 s on 16 vCPUs (AMD EPYC).", "Together these used 17 vCPU-minutes."]}}